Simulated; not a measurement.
{"formula": "Ti3Co4In", "space_group": "R-3m", "property": "relaxed structure and formation energy", "method": {"name": "r²SCAN", "program": "dft", "known_error": "On magnetic metals in our tests, it missed measured formation enthalpies by 0.08 eV per atom and volumes by 2% on average. Its competing phases and elements may have used one too. Put on one zero, their energies agreed within 0.13 meV per atom in nine of ten, but about one magnetic run in fifty ended in another state."}, "notes": ["A learned potential took the relaxation's first steps, and DFT finished it. No distortion of lower symmetry was looked for, except any that an order of spins or orbitals brings, so the crystal may be unstable against one.", "The hull is built from a list of measured and predicted phases of these elements, in the same method. Most of those were relaxed by a learned potential and then loosely by DFT, which in a few left the potential's cell as it was.", "In our tests the cohesive energies of 22 transition metals missed by 0.4 eV per atom on average, and a compound carries its elements' errors in proportion.", "The states at the Fermi level are averaged over about 0.1 eV.", "A label such as Ti1 counts that element's sites, in the structure's order.", "The formation energy is relative to ω-Ti (lower in r²SCAN than its usual form), ferromagnetic fcc Co (lower in r²SCAN than its usual form) and tetragonal In.", "r²SCAN puts the magnetic metals Cr, Fe and Co too low in energy beside many of their compounds, so one that has been made can seem unstable, most of all where that element is among its competing phases. In our tests, the formation energies of CoSb, Co₂P, Zr₂Co, HfCo₂, FeGe, FeSi and Cr₃Si lay about 0.1 to 0.2 eV per atom above measured ones, but those of Pt's alloys with Cr or Fe (CrPt₃, FePt, FePt₃ and Fe₃Pt) lay about as far below.", "r²SCAN can give a metal moments that are too large, or that the real one lacks, and can choose the wrong order."], "structure": {"cell": {"a": 4.244, "c": 20.952}, "sites": [["Ti", "3a", 0, 0, 0], ["Ti", "6c", 0, 0, 0.2486], ["Co", "6c", 0, 0, 0.1185], ["Co", "6c", 0, 0, 0.3702], ["In", "3b", 0, 0, 0.5]], "relaxed_in": "r²SCAN", "before_relaxation": {"source": "a guess, made by putting other elements into another crystal's structure, and relaxing or resizing it with learned potentials", "space_group": "R-3m", "cell": {"a": 4.253, "c": 20.953}, "sites": [["Ti", "3a", 0, 0, 0], ["Ti", "6c", 0, 0, 0.2488], ["Co", "6c", 0, 0, 0.1183], ["Co", "6c", 0, 0, 0.3704], ["In", "3b", 0, 0, 0.5]]}}, "values": {"formation_energy_eV_per_atom": -0.358, "energy_above_hull_meV_per_atom": 0, "cohesive_energy_eV_per_atom": 4.78, "band_gap_eV": 0.0, "states_at_fermi_level_per_eV_per_atom": 0.29, "unenhanced_sommerfeld_coefficient_mJ_per_K2_per_mol_of_atoms": 0.69, "density_g_per_cm3": 7.53, "volume_Å3_per_atom": 13.62, "magnetic_order": "ferromagnetic", "kind_of_order_is_decided_in_this_method": true, "net_moment_μB_per_formula_unit": 3.0, "dimensions_of_bonding": 3, "is_polar": false, "nearest_neighbours_Å": {"Ti–Co": 2.48, "Co–In": 2.65}, "neighbours": {"Ti1": "8 Co (2 at 2.48 and 6 at 2.57 Å) and 6 Ti at 3.03 Å", "Ti2": "8 Co (4 at 2.55, 3 at 2.65 and 1 at 2.73 Å), 3 In at 2.99 Å and 3 Ti at 3.03 Å", "Co1": "5 Ti (1 at 2.48, 3 at 2.55 and 1 at 2.73 Å), 3 In at 2.65 Å and 3 Co at 2.99 Å", "Co2": "7 Ti (1 at 2.55, 3 at 2.57 and 3 at 2.65 Å), 1 In at 2.72 Å and 6 Co (3 at 2.90 and 3 at 2.99 Å)", "In": "8 Co (6 at 2.65 and 2 at 2.72 Å) and 6 Ti at 2.99 Å"}, "lowest_mixture_of_other_formulas": [{"formula": "Ti5Co6In", "space_group": "Cmmm", "share_of_atoms": 0.75, "formation_energy_eV_per_atom": -0.371, "structure_is_from": "Alexandria"}, {"formula": "Co2TiIn", "space_group": "Fm-3m", "share_of_atoms": 0.25, "formation_energy_eV_per_atom": -0.266, "structure_is_from": "the Materials Project"}], "energy_above_that_mixture_meV_per_atom": -13}, "notes_on_the_results": {"notes": ["Another structure of this formula, one from Alexandria in space group P4/mmm, lies 17 meV per atom above the crystal.", "The relaxed crystal is itself among the listed phases, one built by analogy with a form of Ti₃Co₄Ga.", "It has no gap, as the valence and conduction bands overlap, by at least 0.60 eV."]}, "run_times": {"relaxation_and_ground_state": ["The learned potential PET-OMat, first guess at the structure, which DFT may not use (8 atoms): 9 s on 4 vCPUs (AMD EPYC).", "r²SCAN single point, 3 runs (8 atoms, spin-polarised): from 21 s (108 k-points) to 5.2 min (500 k-points, light settings) on 4 vCPUs (AMD EPYC), summing to 6.2 min.", "r²SCAN single point, 2 runs (16 atoms, 256 k-points, spin-polarised, light settings): 36 to 94 s each on 16 vCPUs (AMD EPYC).", "r²SCAN relaxation, 4 runs (spin-polarised): from 14 s (8 atoms, 392 k-points, 6 steps) to 59 s (16 atoms, 200 k-points, 5 steps) on 16 vCPUs (AMD EPYC), summing to 2.1 min.", "r²SCAN single point, 6 runs (8 atoms): from 13 s (500 k-points, light settings) to 42 s (864 k-points, spin-polarised) on 4 vCPUs (AMD EPYC), summing to 2.5 min.", "r²SCAN single point, 13 runs (16 atoms, spin-polarised): from 9 s (256 k-points, light settings) to 40 s (384 k-points) on 16 vCPUs (AMD EPYC), summing to 4.6 min.", "r²SCAN single point with band energies, 5 runs (8 atoms, 864 k-points, spin-polarised): from 9 s (bands at 5 k-points) to 28 s (bands at 664 k-points) on 16 vCPUs (AMD EPYC), summing to 69 s.", "Together these used 3.3 vCPU-hours."]}}